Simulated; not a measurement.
{"formula": "Ba8Sn2Ge", "space_group": "C2/m", "property": "electric field gradients and quadrupole couplings", "method": {"name": "r²SCAN", "program": "dft", "known_error": "In our tests on 74 crystals, none a known magnet or with a U, 83 quadrupole couplings lay typically 10% from the measured ones, but small ones can be far off, and in four salts with nearly degenerate d orbitals Fe's Mössbauer splittings were mostly 1.6 to 3 times too large."}, "notes": ["The gradients are for atoms at rest. Vzz is the tensor's principal value of largest size. A coupling is the size of eQVzz/h, for the isotope's tabulated quadrupole moment Q (Stone, IAEA, INDC(NDS)-0833, 2021). A site's number counts its element's sites in the structure's order.", "Spin–orbit coupling is left out, which can move the gradients at and beside Sn. In our tests it moved some heavy elements' by next to nothing, and Bi's in Bi₂Se₃ by over half.", "The gradients are those of the magnetic state, whose order, uneven filling of the orbitals or slight distortion can give a site a gradient or an asymmetry that the structure's symmetry forbids. Where it makes a site's atoms differ, the largest is given. An NQR line leaves out the hyperfine field of that order, which would split it."], "caution": "Some of these results are doubtful; see the notes after them.", "values": {"sites": {"Ba1": {"Vzz_1e21_V_per_m2": -7.91, "asymmetry": 0.6, "Vzz_axis": "towards a neighbouring Ge", "isotope": "137Ba", "quadrupole_coupling_size_MHz": 45.1, "highest_NQR_line_MHz": 23.9}, "Ba2": {"Vzz_1e21_V_per_m2": -5.19, "asymmetry": 0.64, "Vzz_axis": "towards a neighbouring Ge", "isotope": "137Ba", "quadrupole_coupling_size_MHz": 29.6, "highest_NQR_line_MHz": 15.8}, "Ba3": {"Vzz_1e21_V_per_m2": -6.37, "asymmetry": 0.89, "Vzz_axis": "at 35° to its shortest bond (to Sn)", "isotope": "137Ba", "quadrupole_coupling_size_MHz": 36.3, "highest_NQR_line_MHz": 20.4}, "Ba4": {"Vzz_1e21_V_per_m2": 7.76, "asymmetry": 0.37, "Vzz_axis": "at 80° to its shortest bond (to Ge)", "isotope": "137Ba", "quadrupole_coupling_size_MHz": 44.3, "highest_NQR_line_MHz": 22.6}, "Sn": {"Vzz_1e21_V_per_m2": 6.69, "asymmetry": 0.77}, "Ge": {"Vzz_1e21_V_per_m2": 3.61, "asymmetry": 0.19, "isotope": "73Ge", "quadrupole_coupling_size_MHz": 17.1, "highest_NQR_line_MHz": 2.84}}}, "structure": {"cell": {"a": 22.668, "b": 5.753, "c": 7.992, "beta": 106.1}, "sites": [["Ba", "4i", 0.0897, 0, 0.4334], ["Ba", "4i", 0.1578, 0, 0.9735], ["Ba", "4i", 0.28, 0, 0.6809], ["Ba", "4i", 0.4701, 0, 0.1885], ["Sn", "4i", 0.3204, 0, 0.2787], ["Ge", "2a", 0, 0, 0]], "relaxed_in": "r²SCAN", "starting_structure": "a calculated one from the Alexandria database"}, "ground_state": {"method": "r²SCAN", "program": "dft", "energy_above_hull_meV_per_atom": 66, "magnetic_order": "ferromagnetic", "kind_of_order_is_decided_in_this_method": false}, "notes_on_the_results": {"notes": ["At Sn and Ge, a coarser mesh of k-points may change the gradient by up to a quarter, or by 0.04 × 10²¹ V/m² where it is small.", "Where the asymmetry is near 1, Vzz's sign and axis say little.", "The remaining notes are on the crystal's structure and ground state.", "The magnetic order is undecided, since the lowest states are too close to rank with confidence. DFT often gives a metal weak moments that the real one lacks, so this one's may not be real."]}, "run_times": {"this_property": ["r²SCAN single point with electric field gradients, 2 runs (11 atoms, spin-polarised): 7.7 min (200 k-points) and 39 min (405 k-points) on 16 vCPUs (AMD EPYC)."]}}